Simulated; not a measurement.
{"formula": "Ni3P", "space_group": "I-4", "property": "electric field gradients and quadrupole couplings", "method": {"name": "r²SCAN", "program": "our DFT code", "known_error": "In our tests on 74 crystals, 83 quadrupole couplings of various elements lay typically 10% from the measured ones, and within 25% four times in five, though small ones can be far off."}, "notes": ["The gradients are for atoms at rest. Vzz is the tensor's principal value of largest size. A coupling is the size of eQVzz/h, for the isotope's tabulated quadrupole moment Q (Stone, IAEA, INDC(NDS)-0833, 2021). A site's number counts its element's sites in the structure's order."], "caution": "Some of these results are doubtful; see the notes after them.", "values": {"sites": {"Ni1": {"Vzz_1e21_V_per_m2": 3.67, "asymmetry": 0.48, "Vzz_axis": "at 14° to its shortest bond (to P)", "isotope": "61Ni", "quadrupole_coupling_size_MHz": 14.4, "highest_NQR_line_MHz": 7.45}, "Ni2": {"Vzz_1e21_V_per_m2": 4.18, "asymmetry": 0.77, "Vzz_axis": "at 38° to its shortest bond (to P)", "isotope": "61Ni", "quadrupole_coupling_size_MHz": 16.4, "highest_NQR_line_MHz": 8.97}, "Ni3": {"Vzz_1e21_V_per_m2": -4.08, "asymmetry": 0.35, "Vzz_axis": "towards a neighbouring Ni", "isotope": "61Ni", "quadrupole_coupling_size_MHz": 16.0, "highest_NQR_line_MHz": 8.14}, "P": {"Vzz_1e21_V_per_m2": -0.92, "asymmetry": 0.73}}}, "structure": {"cell": {"a": 8.866, "c": 4.328}, "sites": [["Ni", "8g", 0.0327, 0.1344, 0.2264], ["Ni", "8g", 0.0768, 0.6118, 0.0084], ["Ni", "8g", 0.1675, 0.7204, 0.4953], ["P", "8g", 0.0487, 0.2149, 0.7309]], "relaxed_in": "r²SCAN", "starting_structure": "a measured one from the Crystallography Open Database"}, "ground_state": {"method": "r²SCAN", "program": "our DFT code", "energy_above_hull_meV_per_atom": 0, "magnetic_order": "none"}, "notes_on_the_results": {"notes": ["By Löwdin's projections, Ni1's d orbitals hold 8.91 electrons, and dxy + dx²−y² − (dxz + dyz)/2 − dz² is +0.08, with z along the axis of Vzz; Ni2's d orbitals hold 8.91 electrons, and dxy + dx²−y² − (dxz + dyz)/2 − dz² is +0.13, with z along the axis of Vzz; Ni3's d orbitals hold 8.92 electrons, and dxy + dx²−y² − (dxz + dyz)/2 − dz² is −0.13, with z along the axis of Vzz. These counts move charge from anions to cations, so they compare only between sites with like neighbours, and to about 0.03 electron. A positive imbalance makes Vzz more positive, but uneven p orbitals, which aren't counted, often outweigh it.", "The gradient at Ni1, Ni2 and Ni3 is less sure than the known error says. In our repeats of gradients over 0.3 × 10²¹ V/m² that passed our other checks, our DFT code's and VASP's sizes differed by over a quarter at 17 of 48 sites of Ni and 12 of 44 of Ir, against 4% of all others.", "At P, a coarser mesh of k-points may change the gradient by up to a quarter, or by 0.04 × 10²¹ V/m² where it is small."]}, "run_times": {"this_property": ["Our DFT code, r²SCAN single point with electric field gradients, 2 runs (16 atoms): 24 s (648 k-points) and 33 s (1,029 k-points) on 16 vCPUs (AMD EPYC).", "Our DFT code, r²SCAN single point (16 atoms, 648 k-points): 33 s on 16 vCPUs (AMD EPYC).", "Together these used 24 vCPU-minutes."]}}